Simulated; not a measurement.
{"material": "amorphous SiO₂/largely crystalline HfO₂ with an oxide layer of 50% Po and 50% Ta", "family": "dipole layers between amorphous silica and largely crystalline hafnia", "design": {"dopant": "Po", "codopant": "Ta", "share": 50}, "added_cations_1e14_per_cm2": {"Po": 3.63, "Ta": 3.63}, "method": "Learned potentials made this structure. NEP89 quenched the two films, and PET-MAD relaxed them, and then, with every mass set to 25 u, melted the middle of the stack at 5000 K, held it at 3200 K for 4.5 ps, cooled it to 1400 K in 9 ps and then to 100 K, and relaxed it. r²SCAN at 500 eV (PAW, Γ point, dipole correction) then relaxed it for up to 12 steps, towards 0.12 eV/Å. Atoms tagged 0 stayed where the potentials put them, and those tagged 2 moved as one body. The undoped stacks' and crystalline oxides' values were calculated beforehand in the DFT code, with the same PAW files. A threshold shift is the vacuum step of a blank, which is the same stack with a layer of HfO₂, less this stack's.", "check_against_measurements": "This method missed its check: for six elements, differences between mean shifts were 0.32 V off, where 0.25 was allowed and predicting no change gives 0.44. That supports a large change's direction, and not its size. The other quantities are unchecked. No measured shift was compared for Po.", "limits": "There is no silicon channel, gate metal or fixed charge, and the layer was put at the interface by hand. The potentials have no explicit long-range electrostatics. PET-MAD's energies favour large dipoles more than r²SCAN's do, so it probably exaggerates differences between layers. The slab's free faces can set its gap. The melt's height is fixed by an assumed volume for each oxide, which the added thickness mostly repeats.", "note": "This is one small glass. Its step scatters from glass to glass by 0.6 to 1.2 V, depending on the layer, so only the mean of many is a prediction. A state's shares are as the DFT code divides it among the atoms, and another division would give other shares.", "zero_of_the_shifts": "The blank only adds HfO₂ to HfO₂, which should shift nothing, yet its vacuum step lies 0.26 ± 0.05 V from that of the stack with no layer, for an unknown cause. So the zero of these shifts is unsure by about that much, and those from the blank were mostly more negative than the measured ones.", "threshold_shift_of_all_cells_V": {"mean": -0.796, "standard_error": 0.076, "cells": 125, "mean_from_the_stack_with_no_layer": -0.512}, "r2SCAN": {"vacuum_step_hafnia_less_silica_eV": -1.138, "slab_gap_eV": 3.114, "highest_filled_state_shares": {"O": 0.95, "Si": 0.0, "Hf": 0.05, "Ta": 0.0, "Po": 0.0}, "lowest_empty_state_shares": {"O": 0.48, "Si": 0.01, "Hf": 0.01, "Ta": 0.08, "Po": 0.42}, "threshold_shift_V": -0.522, "largest_force_left_eV_per_angstrom": 0.525, "dopants": {"Po": {"effective_coordination_number": 4.01, "oxygen_bond_angstrom": 2.126, "share_of_its_oxygens_on_Si": 0.56, "share_of_its_oxygens_on_Hf": 0.25}, "Ta": {"effective_coordination_number": 4.77, "oxygen_bond_angstrom": 1.934, "share_of_its_oxygens_on_Si": 0.2, "share_of_its_oxygens_on_Hf": 0.75}}, "Si_O_Si_bridges": 41, "oxygens_on_one_Si": 14, "O_O_bonds": 0}, "structure_from_the_learned_potentials": {"cell_angstrom": [10.5, 10.5, 30.0], "elements": "O O O O O O Si O O O O Si O Si O O O O O O Si Si O O O Si O O Si Si O O Si O O O Si Si O O O Si O Si O Si O O O O O Si Si Si O O Si Si O Si O Si O Si O O O Si O O O Si O Hf Hf O O Hf O Hf Hf O O Hf O O Hf O O O O O Hf Hf Hf O O O O O O Hf O Hf O O O Hf O Hf O Hf Hf Hf O O Hf O O O O O O Hf O O O O O O O O Hf O O O Hf Hf O O Hf Hf O O O O Ta Ta Ta O O Po Po O Po O O O O O O O Ta O O O O O Po O", "tags": "01110010100100101010101110010100001011001011010001100111001001001101110112221122112222222111111122212222122211122111112121111222112112212122211111111111111111111111111111", "positions_angstrom": [[5.513, 0.102, 5.79], [9.683, 0.624, 10.072], [10.397, 6.396, 12.377], [6.007, 7.096, 10.771], [1.048, 9.253, 6.553], [4.401, 6.578, 8.678], [4.348, 3.348, 9.898], [0.268, 1.223, 5.748], [5.858, 1.119, 12.842], [9.171, 1.807, 7.735], [7.974, 6.078, 5.62], [5.178, 1.077, 17.122], [6.774, 4.021, 6.599], [9.333, 6.546, 8.362], [8.185, 0.29, 12.202], [2.059, 8.61, 8.867], [9.676, 8.8, 11.3], [5.366, 3.629, 8.68], [9.336, 6.576, 9.976], [2.837, 3.448, 9.24], [5.063, 7.726, 9.623], [8.251, 4.642, 6.399], [2.197, 5.722, 13.496], [7.983, 6.866, 12.256], [6.883, 7.345, 18.466], [6.03, 10.327, 8.804], [4.247, 4.987, 6.636], [6.467, 0.12, 10.303], [10.263, 1.562, 8.887], [2.451, 8.636, 10.428], [8.074, 7.434, 7.807], [4.642, 2.486, 6.381], [9.298, 1.867, 6.115], [9.106, 3.44, 5.677], [0.22, 0.505, 12.533], [2.879, 0.58, 6.289], [6.873, 0.994, 11.576], [1.473, 6.046, 12.121], [4.71, 0.629, 8.263], [7.489, 8.835, 5.694], [2.985, 0.771, 13.121], [4.408, 0.924, 6.673], [1.984, 7.361, 11.296], [1.765, 0.728, 12.061], [7.22, 0.104, 7.75], [5.734, 5.134, 14.479], [5.75, 8.758, 8.567], [9.016, 5.047, 7.788], [2.831, 7.26, 6.733], [1.846, 2.251, 11.435], [1.948, 10.058, 10.976], [1.318, 0.357, 6.669], [1.547, 7.996, 7.459], [1.583, 3.405, 10.295], [1.3, 3.449, 14.555], [1.432, 4.803, 11.056], [7.268, 7.373, 6.374], [4.265, 6.544, 7.056], [7.226, 2.522, 11.059], [5.257, 3.793, 7.068], [1.049, 0.831, 8.206], [6.417, 7.324, 12.331], [5.643, 7.14, 6.414], [7.098, 10.354, 6.138], [4.566, 4.248, 11.239], [4.053, 8.637, 10.488], [0.276, 7.023, 7.742], [9.596, 10.398, 11.517], [5.68, 6.287, 13.342], [0.222, 2.99, 9.528], [8.124, 0.929, 5.476], [9.362, 7.228, 11.473], [5.597, 9.924, 20.802], [0.422, 2.007, 24.093], [0.423, 7.262, 24.091], [5.675, 3.16, 24.514], [3.902, 4.974, 18.932], [0.406, 0.581, 20.129], [9.176, 8.412, 24.516], [9.173, 9.847, 22.987], [2.008, 3.875, 19.017], [2.178, 6.457, 16.183], [2.167, 8.41, 24.517], [7.422, 7.263, 24.096], [7.422, 0.758, 22.506], [3.922, 0.758, 22.504], [2.172, 4.596, 22.994], [5.673, 8.411, 24.524], [9.173, 5.969, 24.465], [0.706, 2.401, 19.575], [9.171, 10.401, 20.921], [4.801, 0.095, 18.43], [9.042, 8.313, 18.31], [1.885, 7.637, 17.804], [7.328, 0.635, 20.403], [9.882, 0.905, 15.628], [7.426, 3.484, 22.7], [3.922, 6.009, 22.509], [0.426, 6.001, 22.512], [6.382, 3.812, 13.63], [0.424, 3.475, 22.702], [3.922, 7.26, 24.096], [5.67, 0.72, 24.461], [2.171, 9.845, 22.986], [1.413, 9.506, 14.484], [0.422, 8.725, 22.693], [2.175, 5.968, 24.466], [5.674, 4.6, 22.99], [5.776, 2.009, 20.485], [4.031, 0.823, 20.334], [2.818, 9.173, 16.849], [5.672, 9.848, 22.992], [9.176, 4.598, 22.993], [7.484, 5.966, 20.284], [5.698, 4.836, 20.906], [5.219, 2.622, 17.503], [5.376, 3.619, 19.234], [2.229, 10.403, 20.671], [2.17, 3.157, 24.522], [8.023, 1.83, 18.989], [3.923, 3.483, 22.705], [7.124, 4.605, 18.71], [1.198, 5.814, 18.748], [3.743, 6.32, 20.469], [2.173, 4.774, 20.903], [9.171, 0.717, 24.46], [3.923, 8.731, 22.707], [0.422, 0.751, 22.508], [6.261, 8.799, 12.918], [9.201, 5.026, 20.854], [7.421, 6.01, 22.512], [7.38, 9.708, 18.948], [0.351, 6.558, 20.452], [9.173, 3.159, 24.519], [5.671, 5.969, 24.464], [8.895, 7.471, 20.226], [7.423, 2.014, 24.089], [9.965, 2.975, 14.952], [7.422, 8.732, 22.705], [2.171, 0.715, 24.458], [3.921, 2.01, 24.09], [8.152, 4.938, 16.88], [3.451, 2.498, 19.552], [9.014, 8.804, 14.145], [6.728, 0.81, 16.621], [6.602, 5.469, 15.762], [5.658, 8.54, 19.161], [2.423, 4.813, 15.347], [10.278, 9.506, 15.331], [8.858, 2.851, 16.786], [0.463, 8.283, 19.172], [7.895, 4.038, 12.227], [3.544, 9.524, 15.058], [9.095, 6.429, 17.625], [7.072, 9.707, 14.718], [4.438, 1.872, 10.688], [4.273, 4.578, 14.903], [3.885, 7.802, 18.811], [4.22, 0.842, 15.801], [8.438, 9.522, 16.541], [9.964, 0.089, 18.331], [0.193, 8.341, 16.726], [8.549, 1.016, 17.388], [9.284, 4.759, 15.204], [5.603, 8.751, 15.715], [2.177, 3.872, 16.972], [2.152, 7.373, 20.883], [9.09, 2.781, 13.153], [4.294, 2.516, 12.662], [5.655, 7.374, 20.643]]}, "structure_after_r2SCAN": {"cell_angstrom": [10.5, 10.5, 30.0], "elements": "O O O O O O Si O O O O Si O Si O O O O O O Si Si O O O Si O O Si Si O O Si O O O Si Si O O O Si O Si O Si O O O O O Si Si Si O O Si Si O Si O Si O Si O O O Si O O O Si O Hf Hf O O Hf O Hf Hf O O Hf O O Hf O O O O O Hf Hf Hf O O O O O O Hf O Hf O O O Hf O Hf O Hf Hf Hf O O Hf O O O O O O Hf O O O O O O O O Hf O O O Hf Hf O O Hf Hf O O O O Ta Ta Ta O O Po Po O Po O O O O O O O Ta O O O O O Po O", "tags": "01110010100100101010101110010100001011001011010001100111001001001101110112221122112222222111111122212222122211122111112121111222112112212122211111111111111111111111111111", "positions_angstrom": [[5.513, 0.102, 5.79], [9.712, 0.632, 10.076], [10.413, 6.387, 12.352], [6.114, 7.086, 10.683], [1.048, 9.253, 6.553], [4.401, 6.578, 8.678], [4.346, 3.358, 9.911], [0.268, 1.223, 5.748], [5.929, 1.102, 12.79], [9.171, 1.807, 7.735], [7.974, 6.078, 5.62], [5.473, 1.333, 16.638], [6.774, 4.021, 6.599], [9.333, 6.546, 8.362], [8.206, 0.234, 12.147], [2.059, 8.61, 8.867], [9.704, 8.771, 11.162], [5.366, 3.629, 8.68], [9.335, 6.518, 9.971], [2.837, 3.448, 9.24], [5.099, 7.703, 9.608], [8.251, 4.642, 6.399], [2.339, 6.063, 13.384], [8.018, 6.885, 12.253], [7.181, 7.565, 17.989], [6.03, 10.327, 8.804], [4.247, 4.987, 6.636], [6.51, 0.198, 10.268], [10.263, 1.562, 8.887], [2.497, 8.639, 10.392], [8.074, 7.434, 7.807], [4.642, 2.486, 6.381], [9.298, 1.867, 6.115], [9.106, 3.44, 5.677], [0.298, 0.339, 12.515], [2.879, 0.58, 6.289], [6.966, 1.098, 11.52], [1.483, 6.089, 12.026], [4.71, 0.629, 8.263], [7.489, 8.835, 5.694], [3.018, 0.811, 13.1], [4.408, 0.924, 6.673], [1.909, 7.355, 11.129], [1.822, 0.702, 12.016], [7.22, 0.104, 7.75], [5.841, 5.113, 14.328], [5.75, 8.758, 8.567], [9.016, 5.047, 7.788], [2.831, 7.26, 6.733], [1.818, 2.2, 11.383], [2.06, 10.075, 10.919], [1.318, 0.357, 6.669], [1.547, 7.996, 7.459], [1.579, 3.384, 10.281], [1.576, 3.713, 14.091], [1.444, 4.756, 11.102], [7.268, 7.373, 6.374], [4.265, 6.544, 7.056], [7.383, 2.621, 11.178], [5.257, 3.793, 7.068], [1.049, 0.831, 8.206], [6.442, 7.294, 12.259], [5.643, 7.14, 6.414], [7.098, 10.354, 6.138], [4.478, 4.243, 11.27], [4.091, 8.56, 10.528], [0.276, 7.023, 7.742], [9.623, 10.352, 11.482], [5.659, 6.211, 13.164], [0.218, 3.002, 9.5], [8.124, 0.929, 5.476], [9.378, 7.22, 11.44], [5.811, 10.191, 20.296], [0.63, 2.325, 23.61], [0.631, 7.58, 23.609], [5.884, 3.478, 24.032], [4.067, 5.225, 18.416], [0.623, 0.852, 19.756], [9.385, 8.73, 24.033], [9.382, 10.165, 22.505], [2.118, 4.141, 18.623], [2.625, 6.732, 16.02], [2.376, 8.728, 24.035], [7.63, 7.582, 23.614], [7.63, 1.076, 22.024], [4.13, 1.076, 22.022], [2.381, 4.914, 22.512], [5.881, 8.73, 24.041], [9.381, 6.288, 23.982], [0.888, 2.682, 19.242], [9.363, 10.667, 20.455], [5.104, 0.38, 17.96], [9.233, 8.459, 17.81], [2.15, 7.893, 17.678], [7.528, 0.894, 19.937], [10.302, 1.012, 15.283], [7.634, 3.802, 22.217], [4.131, 6.327, 22.027], [0.634, 6.319, 22.029], [6.541, 3.785, 13.605], [0.632, 3.793, 22.22], [4.13, 7.578, 23.613], [5.878, 1.038, 23.979], [2.38, 10.163, 22.504], [1.702, 9.292, 14.133], [0.631, 9.043, 22.21], [2.384, 6.286, 23.983], [5.882, 4.919, 22.508], [5.958, 2.278, 20.006], [4.24, 1.086, 19.847], [2.824, 9.59, 16.66], [5.88, 10.166, 22.509], [9.385, 4.916, 22.511], [7.665, 6.216, 19.812], [5.853, 5.116, 20.397], [5.482, 2.89, 16.987], [5.536, 3.843, 18.745], [2.455, 10.653, 20.225], [2.379, 3.475, 24.04], [8.216, 2.092, 18.537], [4.131, 3.801, 22.223], [7.323, 4.809, 18.263], [1.173, 5.995, 18.302], [4.099, 6.553, 19.944], [2.404, 5.089, 20.435], [9.38, 1.035, 23.977], [4.132, 9.05, 22.224], [0.63, 1.069, 22.025], [6.227, 8.732, 12.92], [9.4, 5.281, 20.378], [7.63, 6.328, 22.029], [7.671, 9.98, 18.455], [0.464, 6.792, 19.996], [9.381, 3.478, 24.037], [5.879, 6.288, 23.982], [9.056, 7.69, 19.76], [7.631, 2.332, 23.606], [10.377, 3.001, 14.687], [7.63, 9.05, 22.222], [2.38, 1.033, 23.976], [4.13, 2.328, 23.608], [8.325, 5.034, 16.479], [3.633, 2.742, 19.017], [9.191, 8.838, 13.898], [7.029, 1.093, 16.125], [6.696, 5.641, 15.553], [5.953, 8.821, 18.596], [2.591, 5.103, 15.1], [10.564, 9.573, 14.931], [9.283, 3.066, 16.473], [0.547, 8.56, 18.81], [8.27, 4.047, 12.47], [3.743, 9.585, 14.94], [9.278, 6.563, 17.04], [7.249, 9.792, 14.496], [4.476, 1.88, 10.688], [4.377, 4.56, 14.763], [4.268, 8.024, 18.21], [4.475, 1.002, 15.376], [8.711, 9.76, 16.164], [10.272, 0.394, 17.937], [0.405, 8.473, 16.387], [8.858, 1.219, 17.017], [9.123, 4.632, 14.499], [5.837, 9.011, 15.759], [1.991, 4.081, 16.568], [2.448, 7.628, 19.885], [9.451, 2.553, 12.982], [4.381, 2.493, 12.654], [5.932, 7.657, 20.124]]}, "run_times": ["melt and quench of 2 cells with the learned potential PET-MAD, 64 runs (170 atoms): 2,126 to 9,686 s each on 4 vCPUs (AMD EPYC, Intel Xeon).", "r²SCAN relaxation, 126 runs (170 atoms): 477 to 2,727 s each on 16 vCPUs (AMD EPYC, Intel Xeon).", "HSE06 single point, 4 runs (170 atoms): 732 to 1,342 s each on 16 vCPUs (AMD EPYC, Intel Xeon)."]}